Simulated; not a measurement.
{"formula": "Mg4Sb2O9", "space_group": "P-1", "property": "Mössbauer parameters", "of": {"nucleus": "121Sb"}, "method": {"name": "r²SCAN", "program": "dft", "known_error": "In our tests its isomer shifts missed 16 measured ones by 0.5 mm/s on average, and its quadrupole couplings missed 83 measured ones of various elements, three of them Sb's, by 10% in the median."}, "notes": ["The parameters are for atoms at rest. Velocities are for the γ ray of 37.13 keV. The coupling is eQVzz, for the ground level's tabulated quadrupole moment Q of −543 mb (Stone, IAEA, INDC(NDS)-0833, 2021). A site's number counts its element's sites in the structure's order.", "The isomer shift is against InSb, from the density at the nucleus by a straight line that is fitted to the measured shifts of 16 sites. In our tests that line put InSb itself at +0.47 mm/s, and not at zero. How well it ranks similar crystals hasn't been tested.", "Spin–orbit coupling is left out, which can move the gradients at and beside Sb. In our tests it moved some heavy elements' by next to nothing, and Bi's in Bi₂Se₃ by over half.", "The remaining notes are on the crystal's structure and ground state.", "The gap in r²SCAN is typically 20 to 30% too narrow, by our tests."], "structure": {"cell": {"a": 5.179, "b": 5.568, "c": 11.711, "alpha": 98.15, "beta": 102.75, "gamma": 90.71}, "sites": [["Mg", "2i", 0.0365, 0.3438, 0.0966], ["Mg", "2i", 0.1178, 0.8306, 0.2298], ["Mg", "2i", 0.2753, 0.0156, 0.5792], ["Mg", "2i", 0.3863, 0.6708, 0.7673], ["Sb", "2i", 0.2143, 0.5306, 0.4267], ["Sb", "2i", 0.4427, 0.1502, 0.8937], ["O", "2i", 0.0749, 0.8485, 0.4037], ["O", "2i", 0.127, 0.9188, 0.8345], ["O", "2i", 0.139, 0.6353, 0.596], ["O", "2i", 0.2089, 0.6817, 0.0672], ["O", "2i", 0.2241, 0.4059, 0.8336], ["O", "2i", 0.2813, 0.477, 0.272], ["O", "2i", 0.3778, 0.1728, 0.058], ["O", "2i", 0.4362, 0.2712, 0.4974], ["O", "2i", 0.4843, 0.9827, 0.2634]], "relaxed_in": "r²SCAN", "starting_structure": "a calculated one from the Materials Project"}, "values": {"sites": {"Sb1": {"isomer_shift_mm_per_s": 7.75, "quadrupole_coupling_mm_per_s": -3.58, "Vzz_1e21_V_per_m2": 8.17, "asymmetry": 0.28, "Vzz_axis": "towards a neighbouring O"}, "Sb2": {"isomer_shift_mm_per_s": 7.83, "quadrupole_coupling_mm_per_s": 3.13, "Vzz_1e21_V_per_m2": -7.13, "asymmetry": 0.28, "Vzz_axis": "towards a neighbouring O"}}, "mean_isomer_shift_mm_per_s": 7.79}, "ground_state": {"method": "r²SCAN", "program": "dft", "energy_above_hull_meV_per_atom": 15, "magnetic_order": "none"}, "notes_on_the_results": {"notes": ["By Löwdin's projections, Sb1's valence shell holds 1.01 s and 1.81 p electrons, of which the p orbital along the axis of Vzz holds 0.60 electrons, and the two across it 0.61 each on average; Sb2's valence shell holds 1.01 s and 1.83 p electrons, of which the p orbital along the axis of Vzz holds 0.62 electrons, and the two across it 0.61 each on average. These counts move charge from anions to cations, so they compare only between sites with like neighbours, and to about 0.03 electron. In our tests an imbalance of under 0.2 electron followed the gradient poorly. In a few test crystals an s electron was worth about −19 mm/s of shift, and a p electron +1.", "The remaining notes are on the crystal's structure and ground state.", "The crystal lies 15 meV per atom above another structure of this formula, one from Alexandria in space group P-3c1."]}, "run_times": {"this_property": ["r²SCAN single point with electric field gradients (30 atoms, 140 k-points): 18 s on 16 vCPUs (AMD EPYC).", "r²SCAN single point (30 atoms, 140 k-points): 28 s on 16 vCPUs (AMD EPYC).", "Together these used 12 vCPU-minutes."]}}